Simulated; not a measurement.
{"formula": "ZnO", "space_group": "P6_3mc", "property": "point defect", "of": {"defect": "interstitial Li"}, "method": {"name": "r²SCAN supercell at one k-point, searched from several starting structures in PBEsol, corrected for its size, and set against HSE06's band edges", "program": "VASP 6.6.1, with our DFT code for the band edges and the permittivity, and pydefect 0.10.1 for the correction"}, "notes": ["Charges from +1 to −1 were calculated, in a supercell of 108 atoms whose images lie 9.7 Å apart. There, at one mean-value k-point, away from Γ, VASP relaxed eight defect structures with PBEsol, and then, with r²SCAN, the best at each charge that the defect held. A relaxation stops, often at its first step in the second functional, once it is predicted to gain under 4 meV more in the first or 8 meV in the second, and that gain is counted. One that runs out of steps may have up to 50 meV left. The size correction (after Kumagai and Oba) uses a static permittivity of 9.1 to 9.4 by axis.", "Only its likeliest places were calculated, so a lower one may have been missed. Only the nearest neighbours are listed, so longer bonds may be left out. HSE06 often makes so wide a gap too narrow, by a few tenths of an eV or, in the widest, by over 2 eV, so levels may lie further from one edge or both than is given, and one just inside the true gap may be missed. The edges' error also passes into the formation energies of charged states, and of those with a shallow or localised carrier.", "The remaining notes are on the crystal's structure and ground state.", "A crystal with this formula and space group has been made, but this one began from another, predicted structure, and needn't have the same arrangement of atoms.", "The gap of an oxide of Zn, Cd, In or tetravalent Sn in r²SCAN is often half the real one."], "structure": {"cell": {"a": 3.224, "c": 15.732}, "sites": [["Zn", "2a", 0, 0, 0], ["Zn", "2b", "1/3", "2/3", 0.1665], ["Zn", "2b", "1/3", "2/3", 0.8333], ["O", "2a", 0, 0, 0.1252], ["O", "2b", "1/3", "2/3", 0.292], ["O", "2b", "1/3", "2/3", 0.9588]], "relaxed_in": "r²SCAN", "starting_structure": "a calculated one from the Open Quantum Materials Database"}, "values": {"host_band_gap_eV": 2.44, "stable_charges": [1, 0], "transition_levels": [{"charges": "+1/0", "above_valence_band_eV": 2.41, "below_conduction_band_eV": 0.03, "kind": "shallow donor"}], "formation_energy_with_fermi_level_at_valence_band_top_eV": {"+1": -1.73, "0": 0.68}, "formation_energy_with_fermi_level_in_mid_gap_eV": -0.51, "growth_for_these_energies": {"favours_the_defect": "most", "chemical_potentials_from_elements_at_0_K_eV": {"Li": -1.4}, "in_equilibrium_with": ["elemental Zn", "solid Li₁₀Zn₄O₉ from the Materials Project"]}}, "ground_state": {"method": "r²SCAN", "program": "our DFT code", "energy_above_hull_meV_per_atom": 6, "magnetic_order": "none"}, "notes_on_the_results": {"notes": ["Aligned by the mean electrostatic potential, HSE06's valence-band top lies 0.91 eV below r²SCAN's, and its conduction-band bottom 0.37 eV above r²SCAN's, whose gap is 1.16 eV with the supercell's settings. Unless it is said below, a deep level stays put while those edges move, so its depth changes by that edge's shift.", "The level (+1/0) is shallow: no deeper state of its electron was found by a search that began in PBEsol, and a hydrogen-like model with a calculated band mass of 0.2 free-electron masses binds it by roughly 0.032 eV.", "At a charge of +1, it has 4 O at 1.89 Å.", "From its element at 0 K, whatever else that would form, it costs 1.40 eV less.", "O₂ is taken as no richer than at 1000 K and 1 bar, and all else is at 0 K. With the Fermi level less than 1.73 eV above the valence-band top its energy is below zero, so it would form until it had pushed the Fermi level back.", "The remaining notes are on the crystal's structure and ground state.", "The crystal lies 6 meV per atom above another structure of this formula, a measured one (COD 2300450) in space group P6_3mc too but with its atoms arranged differently."], "on_the_method": {"known_error": "This sort of defect wasn't checked systematically, but donors' levels deeper than 0.1 eV were 0.4 eV from measured ones on average, and anion vacancies' 0.6 eV; formation energies were 0.5 eV off for Schottky and Frenkel pairs, nearly all in halides, and a like calculation of neutral oxygen vacancies was 0.8 eV off."}}, "run_times": {"this_property": ["Our DFT code, r²SCAN single point (12 atoms, 98 k-points): 8 s on 4 vCPUs (AMD EPYC).", "Our DFT code, HSE06 single point (12 atoms, 162 k-points): 40 s on 16 vCPUs (AMD EPYC).", "Our DFT code, r²SCAN single point with band energies (12 atoms, 162 k-points, bands at 4 k-points): 9 s on 4 vCPUs (AMD EPYC).", "Our DFT code, r²SCAN DFPT Γ-point phonons, permittivity and Born charges with their ground state (12 atoms, 200 k-points, 675-point k-mesh for the density and further k-points of its own for the field's response): 90 s on 16 vCPUs (AMD EPYC).", "pydefect, finite-size charge corrections, 8 runs: 3 to 4 s each on 4 vCPUs (AMD EPYC), summing to 25 s.", "Its runs, timed or not, include those on the perfect crystal, and any on an element, but not those behind its hull of competing phases."]}}